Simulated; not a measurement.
{"formula": "LaOBr", "space_group": "P4/nmm", "property": "dielectric response", "method": {"name": "r²SCAN perturbation theory, at 0 K", "program": "dft", "known_error": "In our tests against measurements, in r²SCAN, electronic permittivities of main-group and closed-shell compounds were typically 4% too high (65 crystals), and static ones under 20 were 4% off (85, mostly measured at room temperature)."}, "notes": ["The indices and the reflectance, at normal incidence, hold well below the gap and above the vibrations, and the polarisability is by Clausius and Mossotti's relation. A single permittivity is a mean over directions, and the single index and the reflectance follow from the mean electronic permittivity. The principal indices are listed lowest first, and the birefringence is their spread.", "Tensors have x along a and y in the plane of a and b, and a Born tensor is that of the atom at its site's listed position, with a row for each direction of the field.", "The listed frequencies are harmonic, at Γ and transverse, with each degenerate set given once. Stability away from Γ wasn't calculated.", "The remaining notes are on the crystal's structure and ground state.", "The gap in r²SCAN is typically 20 to 30% too narrow, by our tests."], "values": {"static_permittivity": 14.6, "electronic_permittivity": 4.3, "ionic_permittivity": 10.3, "refractive_index": 2.07, "principal_refractive_indices": [2.023, 2.098, 2.098], "birefringence": 0.075, "reflectance_below_the_gap": 0.122, "electronic_polarisability_Å3_per_formula_unit": 8.2, "static_permittivity_tensor": [[16.5, 0, 0], [0, 16.5, 0], [0, 0, 10.7]], "electronic_permittivity_tensor": [[4.4, 0, 0], [0, 4.4, 0], [0, 0, 4.09]], "born_charges_e": [{"site": "La", "mean": 4.17, "tensor": [[4.46, 0, 0], [0, 4.46, 0], [0, 0, 3.58]]}, {"site": "O", "mean": -2.8, "tensor": [[-3.05, 0, 0], [0, -3.05, 0], [0, 0, -2.3]]}, {"site": "Br", "mean": -1.37, "tensor": [[-1.41, 0, 0], [0, -1.41, 0], [0, 0, -1.28]]}], "infrared_active_frequencies_cm-1": [90, 97, 287, 455], "permittivity_that_each_adds": [3.93, 1.76, 4.15, 0.45], "other_optical_frequencies_cm-1": [100, 117, 125, 189, 314, 412], "highest_polar_longitudinal_frequency_cm-1": 528}, "measured": ["Measured on LaOBr (tetragonal, P4/nmm): refractive index 2 (Tb- or Tm-doped phosphor).", "Measured on LaOBr (tetragonal layered, P4/nmm): static permittivity 9 (nanostructure, along c, 300 K, Dirac point shift in dual-gated graphene field-effect devices)."], "structure": {"origin_choice": 2, "cell": {"a": 4.142, "c": 7.647}, "sites": [["La", "2c", 0.25, 0.25, 0.1572], ["O", "2a", 0.75, 0.25, 0], ["Br", "2c", 0.25, 0.25, 0.6427]], "relaxed_in": "r²SCAN", "starting_structure": "a measured one from the Crystallography Open Database"}, "ground_state": {"method": "r²SCAN", "program": "dft", "energy_above_hull_meV_per_atom": 0, "magnetic_order": "none"}, "notes_on_the_results": {"notes": ["Of the 10.3 that the ions add to the mean permittivity, 4.15 comes from the vibration at 287 cm⁻¹ (kinetic energy 92% O), 3.93 from that at 90 cm⁻¹ (66% Br and 33% La) and 1.76 from that at 97 cm⁻¹ (65% Br and 35% La). The polar vibrations' mean frequency, weighted by what each adds and taken over inverse squares, is 119 cm⁻¹.", "The lowest optical vibration's kinetic energy is 66% Br and 33% La, and the highest one's 93% O.", "The structure's symmetry forbids piezoelectricity."]}, "run_times": {"this_property": ["r²SCAN DFPT Γ-point phonons, permittivity and Born charges with their ground state (6 atoms, 64 k-points, further k-points of its own for the field's response): 28 s on 4 vCPUs (Intel Xeon)."]}}